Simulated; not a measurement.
{"formula": "AgSnTe3", "space_group": "C2/m", "property": "plasma frequency and Fermi velocity", "method": {"name": "r²SCAN+rVV10", "program": "The DFT code and BoltzTraP2 26.3.1", "known_error": "In our tests on 28 metals, its plasma frequencies missed the measured ones by 13% in the median and were mostly too high, most of all in the magnets Fe and FeSn, at 1.7 and 2.6 times the measured."}, "notes": ["BoltzTraP2 interpolated the bands from 11621 irreducible k-points. The sums over the Fermi surface are at 300 K, without spin–orbit coupling. The plasma frequency is Drude's, unscreened. All electrons are taken to have one mean free path λ, which isn't calculated. Correlations that make electrons heavier are left out.", "The remaining notes are on the crystal's structure and ground state.", "r²SCAN+rVV10 puts Cu's and Ag's filled d levels too high, so such a compound's gap is typically 0.6 to 1.1 eV too narrow, and can close."], "caution": "Some of these results are doubtful; see the notes after them.", "structure": {"cell": {"a": 19.724, "b": 4.407, "c": 7.307, "beta": 94.06}, "sites": [["Ag", "4i", 0.2173, 0, 0.4151], ["Sn", "4i", 0.3944, 0, 0.1507], ["Te", "4i", 0.0002, 0, 0.8087], ["Te", "4i", 0.1988, 0, 0.0228], ["Te", "4i", 0.3641, 0, 0.5199]], "relaxed_in": "r²SCAN+rVV10", "starting_structure": "a calculated one from the Alexandria database"}, "values": {"plasma_frequency_eV": 1.29, "rms_fermi_velocity_1e5_m_per_s": 3.7, "resistivity_times_mean_free_path_1e-16_ohm_m2": 115, "lowest_plasma_frequency_eV": 0.72, "highest_plasma_frequency_eV": 1.89, "resistivity_times_mean_free_path_along_best_axis_1e-16_ohm_m2": 58.4, "resistivity_times_mean_free_path_along_worst_axis_1e-16_ohm_m2": 294}, "ground_state": {"method": "r²SCAN+rVV10", "program": "dft", "energy_above_hull_meV_per_atom": 93, "magnetic_order": "none"}, "notes_on_the_results": {"notes": ["The plasma frequency is 1.89 eV along b, 0.95 at 7° from [101] and 0.72 at 24° from c, with a root mean square of 1.29. On their own k-mesh, these sums have 0.15 states per eV and atom at the Fermi level.", "The resistivity times λ is 58.4 × 10⁻¹⁶ Ω m² along b, 178 at 6° from [101] and 294 at 23° from c, with a harmonic mean of 115.", "In this method it has few carriers, whose number rests on a slight overlap of the bands, so these figures are only rough."]}, "run_times": {"this_property": ["r²SCAN+rVV10 single point with band energies, 21 runs (10 atoms, 144 k-points): from 9 s (bands at 69 k-points) to 1.8 min (bands at 1,292 k-points) on 16 vCPUs, summing to 18 min.", "BoltzTraP2, band interpolation and Boltzmann transport, 4 runs (10 atoms, 4 bands): from 2 s (69 irreducible k-points) to 11 s (1,411 irreducible k-points) on 4 vCPUs (AMD EPYC), summing to 21 s.", "BoltzTraP2, band interpolation and Boltzmann transport, 2 runs (10 atoms, 4 bands): 40 s (4,129 irreducible k-points) and 6.0 min (11,621 irreducible k-points) on 32 vCPUs (Intel Xeon).", "Together these used 8.5 vCPU-hours."]}}